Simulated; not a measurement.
{"material": "amorphous Hf₅₄Sr₄₆ oxide", "family": "amorphous high-κ oxides", "design": {"base": "Hf", "second": "Sr", "second_percent": 46, "third": null, "third_percent": 0, "fourth": null, "fourth_percent": 0, "nitrogen": 0}, "nominal_atomic_percent": {"Hf": 21.26, "O": 60.63, "Sr": 18.11}, "method": "The learned potential PET-MAD-S 1.6 cooled 6 melts of about 99 atoms (starting temperature 4300 to 4500 K) at 94 to 99 K/ps, with its pressure corrected to DFT's, to 45% of their starting temperature, and then to 300 K in a few ps. r²SCAN+rVV10 then relaxed each glass's atoms and volume at 0 K. Springs kept the hot anions from pairing. So fast a quench leaves more disorder than a real glass has, and the composition may really crystallise or unmix. VASP then calculated the cells in r²SCAN+rVV10 at one k-point, without spin. A cell counts as relaxed if no force is over 0.15 eV/Å. A learned potential proposes how the ions follow a strain or a field, and directions in which it slides are pinned. That can leave one cell's modulus a fifth too high. The moduli are Voigt's averages, an upper bound. Neighbours are counted within 1.32 times the cation's usual distance to its three nearest anions, and their means are over the cations. The mean bond length averages each kind of bond's median. The formation energy is from the elements' crystals and molecules, whose runs had their own cutoff and k-meshes, with no correction. The electrons' responses are plain r²SCAN's. The spectrum is of independent electrons on a finer mesh, with the empty bands raised by HSE06's shift. Tauc's line is fitted where α is 30,000 to 200,000 per cm, and no gap is given where it ends well below the cells' lowest transitions. The index is at 633 nm, from ε∞ in a finite field, with that spectrum's dispersion.", "check_against_measurements": {"summary": "Against measurements on dense films and bulk glasses of oxides and oxynitrides, this method's mean error, and its root-mean-square error in a change, were: density 1% low and 5% (45 cases); Young's modulus 18% low and 21% (29 cases); index 1% high and 3% (34 cases); dielectric constant κ 3% low and 37% (76 cases); Tauc gap 13% low and 23% (31 cases, and 1 with no value). Over amorphous materials of all sorts, they were 1% high and 2% for 50 bond lengths, and 1% high and 13% for 53 coordination numbers. No formation energy or thermal conductivity was compared.", "properties": {"density": {"bar": "met", "least_change_taken_as_resolved": "12%"}, "Young's modulus": {"bar": "missed, with an error in a change of 21% (23% among films), against a bar of 11% and 64% for predicting no change", "least_change_taken_as_resolved": "26%"}, "refractive index": {"bar": "missed, with an error in a change of 4.1% among films, against a bar of 3.5% and 19% for predicting no change", "least_change_taken_as_resolved": "7%"}, "dielectric constant κ": {"bar": "missed, with an error in a change of 37% (45% among films), against a bar of 15% and 90% for predicting no change", "least_change_taken_as_resolved": "57%"}, "Tauc gap": {"bar": "missed, with an error in a change of 23%, against a bar of 9% and 39% for predicting no change", "least_change_taken_as_resolved": "26%"}, "mean bond length": {"bar": "missed, with an error in a change of 2.7% among films, against a bar of 2% and 22% for predicting no change", "least_change_taken_as_resolved": "4%"}, "mean coordination number": {"bar": "missed, with an error in a change of 13% (15% among films), against a bar of 10% and 69% for predicting no change", "least_change_taken_as_resolved": "17%"}}}, "density_g_per_cm3": {"mean": 6.856, "standard_error": 0.046, "cells": 6}, "youngs_modulus_gpa": {"mean": 86.098, "standard_error": 3.022, "cells": 6}, "refractive_index": {"mean": 1.897, "standard_error": 0.006, "cells": 4}, "static_dielectric_constant": {"mean": 14.742, "standard_error": 0.564, "cells": 4}, "tauc_gap_ev": {"mean": 5.375, "standard_error": 0.088, "cells": 4}, "mean_coordination": {"mean": 6.073, "standard_error": 0.051, "cells": 6}, "mean_bond_length_angstrom": {"mean": 2.31, "standard_error": 0.007, "cells": 6}, "formation_energy_ev_per_atom": {"mean": -3.531, "standard_error": 0.004, "cells": 6}, "reuss_lower_bound_on_youngs_modulus_gpa": 74.669, "neighbours": {"Hf": {"O": {"number": 5.706, "median_distance_angstrom": 2.076}}, "O": {"Hf": {"number": 1.997, "median_distance_angstrom": 2.076}, "Sr": {"number": 1.95, "median_distance_angstrom": 2.55}}, "Sr": {"O": {"number": 6.5, "median_distance_angstrom": 2.55}}}, "spectrum": {"note": "Near and below the gap it includes the defect states that so fast a quench leaves.", "photon_energy_ev": [4.4, 4.9, 5.4, 5.9, 6.4, 6.9, 7.4, 7.9, 8.4], "epsilon_2": [0.0, 0.011, 0.093, 0.28, 0.898, 2.013, 3.26, 4.135, 4.529]}, "notes_on_the_results": {"remarks": ["HSE06's highest filled and lowest empty levels at Γ, which may be a defect's, lie 4.97, 5.10, 4.76, 4.80 eV apart in the cells. It puts the six levels on each side of the gap 1.07 eV further apart, on average, than r²SCAN does.", "Tauc's line is fitted to the cells' mean r²SCAN spectrum of independent electrons, raised by that much, where α is 30,000 to 200,000 cm⁻¹. α first reaches 10,000 cm⁻¹ at 5.35 eV and 100,000 cm⁻¹ at 6.35 eV.", "The cells' own indices are 1.910, 1.905, 1.887, 1.887, and those cells' mean density is 6.815 g/cm³."]}, "run_times": ["melt and quench on the learned potential PET-MAD-S 1.6 (with VASP's single points, to correct its pressure), 6 runs (99 atoms): 5,828 to 7,286 s each on 4 vCPUs (Intel Xeon).", "r²SCAN+rVV10 relaxation in VASP, 6 runs (99 atoms): 505 to 1,913 s each on 16 vCPUs (AMD EPYC, Intel Xeon).", "r²SCAN response to a field in VASP, 4 runs (99 atoms): 1,070 to 2,407 s each on 16 vCPUs (AMD EPYC, Intel Xeon).", "r²SCAN+rVV10 force constants in VASP, 4 runs (99 atoms): 557 to 856 s each on 16 vCPUs (AMD EPYC, Intel Xeon).", "r²SCAN+rVV10 elastic constants in VASP, 6 runs (99 atoms): 838 to 1,699 s each on 16 vCPUs (AMD EPYC, Intel Xeon).", "HSE06 levels in VASP, 4 runs (99 atoms): 261 to 386 s each on 16 vCPUs (AMD EPYC).", "r²SCAN optical spectrum in VASP, 4 runs (99 atoms): 525 to 1,465 s each on 16 vCPUs (AMD EPYC, Intel Xeon)."]}